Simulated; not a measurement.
{"formula": "Y2Tc2O7", "space_group": "Fd-3m", "property": "refractive index and optical absorption", "method": {"name": "r²SCAN by independent particles, moved to HSE06's gap, without excitons, local fields, phonons or spin–orbit coupling", "program": "dft", "known_error": "We have no test on magnets, and in our tests on 54 other crystals with direct gaps over 1.2 eV, it missed the refractive index measured below the gap by 3% on average."}, "notes": ["In a magnet one shift for all transitions is crude, and those within an ion's own shell, which colour many such crystals, are missing. Its magnetic order, with its orbitals, has less symmetry than the given structure, and so adds to any difference between polarisations. Domains, or warmth, would average that part out.", "The onsets share the error of HSE06's gap. In our one test on a magnet of a 4d or 5d metal HSE06's gap was about 2 eV wider than the measured one, and in 44 magnetic insulators of 3d metals it missed by 0.7 eV on average.", "The remaining notes are on the crystal's structure and ground state.", "r²SCAN can choose the wrong magnetic order, or give one to a crystal that really has none."], "caution": "Some of these results are doubtful; see the notes after them.", "structure": {"origin_choice": 2, "cell": {"a": 10.221}, "sites": [["Y", "16c", 0, 0, 0], ["Tc", "16d", 0.5, 0.5, 0.5], ["O", "8a", 0.125, 0.125, 0.125], ["O", "48f", 0.4137, 0.125, 0.125]], "relaxed_in": "r²SCAN", "starting_structure": "a guess, made by putting other elements into another crystal's structure, and relaxing or resizing it with learned potentials"}, "values": {"refractive_index_at_long_wavelengths": 2.27, "electronic_permittivity": 5.16, "refractive_index_at_589_nm": 2.37, "abbe_number": 14, "onset_of_direct_absorption_at_1_per_μm_eV": 3.06, "onset_above_band_gap_eV": 0.17, "onset_of_direct_absorption_at_10_per_μm_eV": 3.43, "direct_absorption_at_589_nm_per_μm": 0, "efficiency_of_an_ideal_solar_cell_0.5_μm_thick_by_direct_absorption_percent": 4.0}, "ground_state": {"method": "r²SCAN", "program": "dft", "energy_above_hull_meV_per_atom": 0, "magnetic_order": "antiferromagnetic"}, "notes_on_the_results": {"notes": ["Every transition is moved up by 1.38 eV, which makes the least direct gap 2.92 eV, as in HSE06. The band gap in HSE06 is 2.89 eV, and without phonons nothing is absorbed between the two.", "The transition across r²SCAN's least direct gap is weak: its Kane energy 2|p|²/m is 0.02 eV, as a mean over polarisations. No transition at that point up to 3.0 eV higher has a mean Kane energy of 1 eV.", "The polarisations' onsets lie close together: their spread, from where one reaches 1 per μm to where all do, is 0.02 eV.", "Up to 10 eV, the mean ε₂, smoothed by 0.1 eV, has peaks of 3.8 at 4.1 eV, 4.7 at 6.3 eV and 6.7 at 8.7 eV.", "Sunlight (AM1.5G) offers 2.5 mA/cm² above the band gap of 2.89 eV, of which a film 500 nm thick on a mirror, with no reflection at its front, absorbs 1.7. With only the radiative loss of a perfect absorber with that gap, a film's efficiency would be 4.0%.", "The order of its spins splits polarisations that the given structure makes alike, so the spread of the onsets is unsure, and the birefringence may owe something to that order.", "The remaining notes are on the crystal's structure and ground state.", "In its magnetic order, a distortion shifts atoms by up to 0.02 Å, which is averaged out in the structure that is given.", "Without a U, the gap in r²SCAN of a compound with moments on an open d shell can be several times too narrow."]}, "run_times": {"this_property": ["HSE06 single point with band energies (44 atoms, 18 k-points, bands at 4 k-points, spin-polarised): 58 s on 32 vCPUs (Intel Xeon).", "r²SCAN single point with independent-particle optics (44 atoms, 72 k-points, 388 bands, k·p interpolation between the k-points, spin-polarised): 4.1 min on 16 vCPUs (Intel Xeon).", "r²SCAN single point with independent-particle optics (44 atoms, 72 k-points, 1 k-point for the optics, 140 empty bands, spin-polarised): 1.9 min on 16 vCPUs (Intel Xeon).", "Together these used 2.1 vCPU-hours."]}}